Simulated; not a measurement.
{"material": "amorphous Si₆₁Y₃₉ oxynitride with 17% N", "nominal_atomic_percent": {"N": 10.62, "O": 51.84, "Si": 22.9, "Y": 14.64}, "how_its_cells_were_made": "The learned potential PET-MAD-S 1.6 cooled 6 melts of about 100 atoms (starting temperature 3900 to 4300 K) at 87 to 95 K/ps, with its pressure corrected to DFT's, to 45% of their starting temperature, and then to 300 K in a few ps. VASP, in r²SCAN+rVV10 without spin, then relaxed each glass's atoms and volume at 0 K. Springs kept the hot anions from pairing. So fast a quench leaves more disorder than a real glass has, and the composition may really crystallise or unmix.", "cell": "Number 3 of 6. One cell's values scatter about the glass's.", "atoms_in_the_cell": {"N": 11, "O": 52, "Si": 23, "Y": 15}, "structure": {"method": "A learned potential's quench, last relaxed in r²SCAN+rVV10 by our DFT code.", "cubic_cell_side_angstrom": 11.113, "positions_angstrom": {"N": [[1.58, 8.73, 2.25], [3.97, 9.2, 9.25], [6.42, 0.06, 5.27], [10.92, 10.68, 1.58], [10.42, 7.93, 0.82], [5.11, 6.95, 7.82], [1.66, 3.77, 2.82], [7.84, 6.77, 0.99], [6.39, 4.68, 10.78], [5.77, 4.94, 5.81], [2.38, 7.03, 8.47]], "O": [[2.21, 1.4, 8.06], [4.94, 2.34, 10.21], [6.21, 11.1, 2.52], [9.24, 1.81, 2.03], [2.72, 6.31, 3.33], [6.43, 0.7, 8.02], [5.67, 10.96, 10.84], [9.47, 0.19, 3.92], [1.43, 10.28, 5.46], [8.19, 1.77, 6.14], [3.25, 5.44, 6.69], [7.91, 4.52, 2.47], [6.74, 7.56, 5.88], [6.81, 6.44, 3.55], [3.17, 8.21, 6.15], [0.89, 5.4, 4.88], [3.57, 4.68, 10.01], [3.9, 10.4, 1.84], [0.53, 1.42, 3.4], [1.24, 3.59, 6.65], [3.58, 4.3, 4.48], [1.42, 8.56, 10.43], [1.67, 9.57, 7.95], [9.41, 6.52, 3.44], [1.69, 6.4, 0.91], [2.45, 0.53, 10.23], [6.29, 2.59, 2.33], [2.32, 1.7, 1.38], [3.1, 1.48, 3.88], [10.95, 1.2, 9.57], [9.0, 7.53, 9.65], [5.31, 8.62, 3.67], [8.01, 9.35, 0.28], [3.65, 10.82, 6.49], [9.72, 3.68, 10.5], [9.93, 3.71, 5.63], [10.5, 8.87, 3.56], [3.96, 2.83, 6.62], [5.78, 7.52, 10.51], [9.68, 8.13, 5.8], [10.82, 1.29, 6.39], [7.95, 8.66, 3.86], [8.43, 1.56, 10.22], [5.19, 6.31, 1.56], [0.24, 5.99, 10.04], [10.85, 5.5, 7.38], [4.25, 3.72, 1.14], [6.64, 9.03, 8.63], [7.7, 6.04, 7.65], [1.41, 3.11, 9.91], [8.51, 10.46, 7.13], [9.53, 2.93, 8.11]], "Si": [[9.38, 7.94, 4.23], [6.24, 6.24, 0.33], [5.31, 8.18, 9.04], [6.57, 7.89, 4.29], [2.41, 8.58, 9.07], [2.11, 7.24, 2.23], [0.58, 7.23, 10.98], [9.64, 2.38, 6.55], [1.45, 1.55, 9.45], [4.86, 3.91, 10.66], [8.11, 6.08, 2.56], [2.48, 9.68, 6.52], [4.26, 4.27, 6.03], [7.26, 0.41, 6.65], [6.3, 6.16, 6.8], [2.12, 4.88, 3.95], [8.81, 7.94, 0.13], [11.01, 9.08, 2.02], [9.73, 2.29, 9.64], [1.94, 2.11, 2.91], [0.12, 4.6, 6.09], [10.32, 0.75, 2.62], [3.5, 6.98, 7.24]], "Y": [[2.02, 10.57, 0.89], [4.59, 10.67, 4.24], [2.14, 4.02, 0.62], [9.39, 5.34, 9.0], [5.81, 9.35, 1.33], [5.48, 4.57, 2.97], [4.78, 1.33, 1.2], [7.96, 3.12, 0.8], [10.39, 10.4, 5.62], [1.86, 4.87, 8.5], [2.09, 1.63, 5.98], [7.5, 1.21, 3.69], [7.46, 10.8, 9.77], [4.29, 0.52, 8.73], [8.31, 8.22, 7.54]]}}, "density": {"method": "The volume that VASP's r²SCAN+rVV10 gave after the learned potential's quench.", "known_error": "It was 4% from the measured density (root mean square) in 45 oxide glasses and dense films.", "g_per_cm3": 3.59}, "thermal_conductivity": {"method": "Calculated by the harmonic theory of Allen and Feldman, in r²SCAN+rVV10 without spin, by our plane-wave PAW DFT code. That relaxed the cell's atoms again at its volume, to 0.003 eV/Å, and found its force constants by perturbation theory, at 500 eV and Γ. They were interpolated to 4×4×4 wavevectors, with the long-ranged forces of the Born charges. A mode's diffusivity sums its couplings to the others by the heat flux, and we gave that sum's delta function a Gaussian's standard deviation of 1.3 meV, which is four spacings of the lower half of the modes. The modes have Bose–Einstein statistics, and the structure is frozen at every temperature. Anharmonicity, the long free paths of sound waves, any electrons' heat and a film's interfaces are left out.", "known_error": "It usually reads low, and it failed its check on films. For about 55 bulk oxide glasses at room temperature, it gave a median 0.8 of the measured value, and 0.65 to 1.1 for eight in ten. About a quarter of those were measured as diffusivities, which we multiplied by our own heat capacities. For 19 oxide and nitride films the median was 0.8 too, but that range was 0.5 to 1.6, and it predicted the changes between one laboratory's films no better than assuming none. In–Zn and In–Ga–Zn oxides read 0.45 to 0.75, and no oxide of Hf or Zr could be checked. Other temperatures are nearly unchecked, and the cold values can be much lower still, as Si₃N₄'s was at 100 K.", "at_300_k_w_per_m_k": 0.736, "along_x_y_and_z_at_300_k_w_per_m_k": [0.699, 0.75, 0.759], "by_temperature_w_per_m_k": {"100 K": 0.374, "150 K": 0.517, "200 K": 0.615, "250 K": 0.685, "300 K": 0.736, "400 K": 0.805, "500 K": 0.847, "600 K": 0.873}}, "dielectric_response": {"method": "Perturbation theory in r²SCAN+rVV10 by our DFT code, on a shifted 2×2×2 mesh, with the ions' part from the harmonic modes at Γ. One soft mode can dominate that part in a cell.", "known_error": "These weren't themselves checked against measurements. In 356 oxide cells both constants were a median 2% above those of a method in VASP, whose static constant erred by about 25% against measured oxides. That one was 1.6 to 1.8 times too high for five of nine films with much La or Zr, and only 0.4 to 0.6 of the four highest measured constants, those of Nb₂O₅, SrTa₂O₆, LaLuO₃ and a bismuth borate.", "electronic_dielectric_constant": 3.15, "static_dielectric_constant": 9.01, "mean_born_charges_e": {"N": -2.22, "O": -1.97, "Si": 3.14, "Y": 3.64}}, "run_times": ["r²SCAN+rVV10 relaxation, perturbation theory with a field and Allen–Feldman sums in our DFT code (101 atoms): 607 s on 16 vCPUs (AMD EPYC)."]}